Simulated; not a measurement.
{"formula": "CaIn2P2", "space_group": "P6_3/mmc", "property": "point defect", "of": {"defect": "P vacancy"}, "method": {"name": "r²SCAN supercell at one k-point, searched from several starting structures in PBEsol, corrected for its size, and set against HSE06's band edges", "program": "VASP 6.6.1, with our DFT code for the band edges and the permittivity, and pydefect 0.10.1 for the correction", "known_error": "This sort of defect wasn't checked systematically, but donors' levels deeper than 0.1 eV were 0.4 eV from measured ones on average, and anion vacancies' 0.6 eV; formation energies were 0.5 eV off for Schottky and Frenkel pairs, nearly all in halides, and a like calculation of neutral oxygen vacancies was 0.8 eV off."}, "notes": ["Charges from +3 to −3 were calculated, in a supercell of 70 atoms whose images lie 10.7 Å apart. There, at one mean-value k-point, away from Γ, VASP relaxed 22 defect structures with PBEsol, and then, with r²SCAN, the best at each charge that the defect held. A relaxation stops, often at its first step in the second functional, once it is predicted to gain under 4 meV more in the first or 8 meV in the second, and that gain is counted. One that runs out of steps may have up to 50 meV left. The size correction (after Kumagai and Oba) uses a static permittivity of 15.9 to 19.5 by axis."], "caution": "Some of these results are doubtful; see the notes after them.", "structure": {"cell": {"a": 4.048, "c": 17.479}, "sites": [["Ca", "2a", 0, 0, 0], ["In", "4f", "1/3", "2/3", 0.1701], ["P", "4f", "1/3", "2/3", 0.6027]], "relaxed_in": "r²SCAN", "starting_structure": "a measured one from the Crystallography Open Database"}, "values": {"host_band_gap_eV": 1.12, "stable_charges": [1, 0, -1, -2, -3], "transition_levels": [{"charges": "+1/0", "above_valence_band_eV": 0.24, "below_conduction_band_eV": 0.88}, {"charges": "0/-1", "above_valence_band_eV": 0.43, "below_conduction_band_eV": 0.69}, {"charges": "-1/-2", "above_valence_band_eV": 0.91, "below_conduction_band_eV": 0.21}, {"charges": "-2/-3", "above_valence_band_eV": 1.05, "below_conduction_band_eV": 0.07}], "formation_energy_with_fermi_level_at_valence_band_top_eV": {"+1": 1.43, "0": 1.67, "-1": 2.1, "-2": 3.01, "-3": 4.06}, "formation_energy_with_fermi_level_in_mid_gap_eV": 1.54, "growth_for_these_energies": {"favours_the_defect": "most", "chemical_potentials_from_elements_at_0_K_eV": {"P": -1.06}, "in_equilibrium_with": ["solid CaIn₂ from the Materials Project"]}, "opposite_growth": {"chemical_potentials_from_elements_at_0_K_eV": {"P": -0.27}, "in_equilibrium_with": ["solid InP from the Materials Project", "solid Ca₅P₈ from the Materials Project"], "adds_to_formation_energy_eV": 0.79}, "unpaired_electrons": {"+1": 0, "0": 1, "-1": 0, "-2": 1, "-3": 0}, "capture_of_a_carrier": {"charge_before": 0, "captures": "electron", "zero_phonon_line_eV": 0.69, "relaxation_energy_eV": 0.29, "mean_phonon_energy_meV": 21, "huang_rhys_factor": 13.7, "classical_barrier_to_nonradiative_capture_eV": 0.13, "emission_peak_if_radiative_eV": 0.4, "emission_width_at_300_K_eV": 0.3}}, "ground_state": {"method": "r²SCAN", "program": "our DFT code", "energy_above_hull_meV_per_atom": 0, "magnetic_order": "none"}, "notes_on_the_results": {"notes": ["Aligned by the mean electrostatic potential, HSE06's valence-band top lies 0.17 eV below r²SCAN's, and its conduction-band bottom 0.10 eV above r²SCAN's, whose gap is 0.84 eV with the supercell's settings. Unless it is said below, a deep level stays put while those edges move, so its depth changes by that edge's shift.", "At a charge of +1, its 3 nearest In (at first 2.62 Å away) move about 0.15 Å inwards, and its 3 nearest Ca (at first 2.95 Å away) move about 0.15 Å outwards. At a charge of 0, with one unpaired electron, its 3 nearest In (at first 2.62 Å away) move about 0.3 Å inwards, and its 3 nearest Ca (at first 2.95 Å away) move about 0.1 Å outwards. At a charge of −1, its 3 nearest In (at first 2.62 Å away) move about 0.4 Å inwards, and its 3 nearest Ca (at first 2.95 Å away) move about 0.05 Å outwards. At a charge of −2, with one unpaired electron and 55% of the atoms' spin on two In and two P, its 3 nearest In (at first 2.62 Å away) move about 0.5 Å inwards, and its 3 nearest Ca (at first 2.95 Å away) move by under 0.05 Å on average. At a charge of −3, its 3 nearest In (at first 2.62 Å away) move about 0.55 Å inwards, and its 3 nearest Ca (at first 2.95 Å away) move about 0.05 Å inwards.", "At a charge of 0 the defect can capture an electron from the conduction-band bottom, which frees 0.69 eV. The atoms then move, by 3.4 amu^½ Å in mass-weighted distance, and give 0.29 eV to phonons, so the emission peaks at 0.40 eV. Of that relaxation, 0.06 eV is the correction for the cell's size, mostly for the ions' polarisation beyond it. The motion and its forces are only those within the cell. By the forces that set off that motion, the phonons' mean energy is 21 meV, and so the Huang–Rhys factor is 14. That makes the band 0.19 eV wide at half its height in the cold, and 0.30 eV at 300 K. The two states' parabolas cross 0.13 eV up, which is the classical barrier to capture without light. Any error in HSE06's gap passes into these energies. Stiff modes rule the phonons' mean energy, so the Huang–Rhys factor is a lower bound. In our tests in GaN, this method's emission peaks were 0.15 to 0.9 eV too low.", "That near the conduction-band bottom, and at so high a charge, (−1/−2) and (−2/−3) may not lie in the gap at all, given the error of the correction for the cell's size.", "The level (−2/−3) lies inside r²SCAN's own conduction band, and would leave the gap if it moved with that edge to HSE06's. The charges 0 and −2 are stable by 0.10 eV at most, which is within this method's error, so they may not all be stable.", "The remaining notes are on the crystal's structure and ground state.", "At its size, the gap in r²SCAN is typically 20 to 40% too narrow, by our tests, and can be under half the real one."]}, "run_times": {"this_property": ["Our DFT code, r²SCAN single point (10 atoms, 72 k-points): 11 s on 4 vCPUs (Intel Xeon Platinum 8488C).", "Our DFT code, HSE06 single point with band energies (10 atoms, 98 k-points, bands at 3 k-points): 84 s on 16 vCPUs (AMD EPYC).", "Our DFT code, r²SCAN single point with band energies (10 atoms, 98 k-points, bands at 4 k-points): 9 s on 4 vCPUs (AMD EPYC).", "Our DFT code, r²SCAN DFPT Γ-point phonons, permittivity and Born charges with their ground state (10 atoms, 128 k-points, further k-points of its own for the field's response): 95 s on 16 vCPUs (Intel Xeon).", "pydefect, finite-size charge corrections, 43 runs: 2 to 4 s each on 4 vCPUs, summing to 1.8 min.", "Its runs, timed or not, include those on the perfect crystal, and any on an element, but not those behind its hull of competing phases."]}}